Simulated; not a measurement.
{"subject": "MgZnO₂ with Hf on 6.25% of the Mg sites (1.3×10²¹ cm⁻³)", "series": ["Dopants on 6.25% of the Mg sites of MgZnO₂ (1.3×10²¹ cm⁻³)", "Hf on Mg in MgZnO₂"], "host": {"name": "MgZnO₂", "space_group": "Pmc2_1", "conventional_vectors_ang": {"a": [-3.265, 0.0, 0.0], "b": [0.0, 5.614, 0.0], "c": [0.0, 0.0, -5.153]}, "about": "Its lattice was relaxed beforehand in our DFT code, with r²SCAN. It's an ordered model of an alloy whose real crystals are usually disordered.", "conduction_edge_at": "Γ", "valence_edge_at": "Γ"}, "cell": {"about": "One neutral dopant in a periodic cell with the undoped lattice, so the dopants form an ordered array, all of them substitutional, with no pairs, clusters or compensating defects. It doesn't show whether so much can be dissolved, or how much of it would be active in a real sample. In particular, one neutral dopant can't form a negative DX centre by taking another's electron.", "formula": "Mg15Zn16O32Hf", "nearest_dopants_apart_ang": 10.0, "vectors_ang": [[6.529, 5.614, 5.153], [-6.529, -5.614, 5.153], [6.529, -5.614, -5.153]]}, "structure": {"method": "r²SCAN in VASP 6.6.1 (our patched build), on a k-mesh of 3×3×3, through Γ, with our own optimiser. PBEsol first relaxed 6 starts with no symmetry in a cell of 64 atoms: the dopant on its site, with its neighbours moved out or in, with a bond broken in either of two ways, and shaken. r²SCAN then relaxed the lowest few there, each with the symmetry that it nearly had, and the best once more with no symmetry and a bond stretched. That search was repeated in a cell of 32 atoms, where free electrons cost more, and its best form, if new, was tried too. A form with less symmetry is taken only if it's lower by about 0.03 eV. In r²SCAN, a dopant whose valence differs from the replaced atom's began with a moment, and unless one is given lost it, or was lower without it. A hybrid's own relaxation, which wasn't run, might trap a carrier that this leaves free.", "known_error": "The search can miss a lower form for a dopant with two or more spare electrons. ", "site": "Mg site, beside 4 O", "point_group": "m", "keeps_the_site's_symmetry": true, "dopant's_move_ang": 0.08, "bonds_ang": ["O 1.960", "O 1.962", "O 1.962", "O 1.966"], "the_replaced_atom's_bonds_ang": ["O 1.957", "O 1.957", "O 1.967", "O 1.973"], "atoms_near_the_dopant_ang": ["Hf 0.000 0.000 0.000", "O 0.000 -1.878 0.560", "O 1.660 0.912 0.512", "O -1.660 0.912 0.512", "O 0.000 -0.080 -1.964", "O 0.000 -0.045 2.984", "Zn 1.687 0.947 2.605", "Mg 0.000 -1.972 2.577", "Zn -1.686 0.947 2.605", "Zn 1.644 2.887 -0.102", "Zn -1.644 2.887 -0.102", "Zn -1.688 0.947 -2.711", "Zn 1.688 0.947 -2.711", "Mg 3.336 -0.002 -0.090", "Mg -3.336 -0.002 -0.090", "Zn 1.712 -2.874 -0.104", "Zn -1.712 -2.874 -0.104", "Mg 0.000 -1.955 -2.722", "O 0.000 3.750 0.542", "O 3.263 -1.852 0.531", "O -3.263 -1.852 0.531", "O 3.253 -0.038 -2.045", "O -3.253 -0.038 -2.045", "O -1.628 2.798 -2.075", "O 1.628 2.798 -2.075", "O -1.621 -2.808 -2.072", "O 1.622 -2.808 -2.072"]}, "lattice_strain": {"method": "r²SCAN in VASP 6.6.1 (our patched build): the doped cell's stress, less the undoped cell's and corrected for the plane waves' cutoff and the forces left on its atoms, over the host's stiffness. This is the strain that would free the cell, to first order, averaged over the dopant's orientations. It includes the free carriers' own effect. The bands below are at the undoped lattice, and the gap's further change is the undoped host's under this strain, in r²SCAN.", "known_error": "Against measured lattices, for 17 dopants in Si, Ge, diamond, GaAs, GaSb and two oxides, the median error in the strain over the dopants' density was 0.25 Å³, or 9%, with every sign right, which passed our check. In those oxides, Nb's in SrTiO₃ was 1% too large, and Sn's in In₂O₃ 37% too small. It has no layered host.", "mean_linear_strain_percent": 0.692, "by_axis_percent": {"along a": 0.875, "along b": 0.659, "along c": 0.541}, "linear_strain_over_the_dopants'_density_ang3": 5.23, "gap's_further_change_eV": -0.06}, "bands": {"method": "Each method is a self-consistent run in VASP 6.6.1 (our patched build) on the structure above, with a Gaussian smearing of 0.08 eV and no spin–orbit coupling. Our own script unfolds its orbitals by projecting them on the host's Bloch states. A doped cell's band edge is where most of the weight of the host's edge state has gone, so the dopant's own states may lie in the gap beyond it. Where the dopant splits degenerate states, an edge or valley is the mean of those that fold onto one k-point of the cell. Changes are from the same cell with no dopant, and an edge's own shift is against the mean potential at the cores of the host's atoms beyond the dopant's neighbours. A share on an atom is that of the weight within all the atoms' spheres. Carriers count as free where over half of their orbital (or 35%, if that gives a whole number of them) lies on the host's few states nearest the edge, or nearly all on its nearest dozen, and the edge itself holds some. Two filled orbitals that share one such state evenly count as one. The plane waves reach 430 eV, with the PAW files Hf_pv, Mg_GW, O_GW and Zn_GW. The undoped host's Fermi surface for that many carriers comes from fine k-meshes of its primitive cell, in the same method, at 0 K, and gives the rigid bands' values. The unfolded band's shift and slope at one pair of k-points then give the values with the dopant, and those with the same carriers in a uniform background in its place. Those points lie away from the array's Bragg planes, on HSE06's surface for the nearest of 0.5, 1, 2 or 3 carriers in the cell. An ordered array also slows an orbital just by mixing in the host's states that it folds nearby, as a random alloy wouldn't. So the slope is divided by that which the same mixture of up to 14 of the nearest would have in the rigid bands. The Fermi level and the edges keep the array's repulsion between those states, except among nearly level ones, whose mean is taken. The optical mass is ne²/ε₀ωp², with ωp unscreened, so a measured plasma edge lies lower by about √ε∞. It has no enhancement by phonons. None of these functionals has the carriers' dynamical screening, which narrows a real doped crystal's gap, and only the hybrid has part of their exchange. The absorption edge is the lowest vertical transition that the carriers don't block, whether or not it's allowed, with no excitons or band tails. The band that holds no carriers is taken to shift as its edge does. The array folds host states near the conduction edge onto each other, and the dopant's self-consistent potential mixes them. The scattering potential is the root-mean-square matrix element between those that first become nearly level, about 1.26 eV from the edge and 0.74 Å⁻¹ apart, times the cell's volume. Where a second band is nearly level at the same wavevector, the mean includes the element with it too, which may be zero by symmetry. In the Born approximation the rate of scattering between them goes as its square. It isn't a mobility, and says nothing of scattering between other states. It's left out where the dopant mixes them strongly with further levels. Levels are from the doped cell's valence edge, and their ranges are over the k-points that were run. The dopant's own are the states with over a quarter of their weight on it, within the energies that were looked at.", "known_error": "The masses missed our check against measured plasma energies: for 10 pairs of host and dopant, HSE06's median error was 32%, and the meta-GGAs' 19 to 34%. In HSE06, Mo in In₂O₃ got no mass, and counts as a miss. P in Ge was within 1%, Sn in In₂O₃ about 10% too light, C in GaAs 45% too heavy, and Nb in SrTiO₃ 65% too light. Two labs' masses for Al in ZnO themselves differ by a factor of 1.8. The rise of the absorption edge, or of the Fermi level over the valence edge, missed our check: for 10 donors in oxides and GaN, HSE06's was always above the measured one, by a median of 0.24 eV, or 82%, and the meta-GGAs' by 0.23 to 0.29 eV. It had the right order in 39 of the 41 pairs of one lab's samples that differ by over 0.05 eV. The gap's narrowing by carriers missed our check: for Si in β-Ga₂O₃ and Zn in GaAs, HSE06 gave only about 12% of that inferred from measurements, and the meta-GGAs about 5%. In our tests on F in ZnO and Al in Si, a cutoff of 620 eV with finer grids moved the meta-GGAs' change of gap, Fermi level and mass by at most 1%. For Al in 54 atoms of Si, a finer k-mesh moved HSE06's by 3%, 1% and under 1%. The array's shape matters. For 147 dopants in two shapes of cell, scaled to one concentration, r²SCAN's change of gap differed by a median of 0.012 eV (28% of it), and for one in ten by over 0.04 eV, or more than its own size. Between two shapes of cell, for 120 donors and acceptors in r²SCAN, the dopant's effect on the Fermi level differed by a median of 0.006 eV (2% of its depth), and for one in ten by over 0.04 eV (9%). Its effect on the mass differed by under 4% of the mass for nine in ten.", "HSE06, a screened hybrid": {"k_mesh": "2×2×2, shifted off Γ", "spin": "It was run without spin.", "outcome": "Each dopant gives 2 free electrons to the host's conduction band, or 2.6×10²¹ cm⁻³.", "undoped_gap_eV": 3.844, "gap_change_eV": -0.308, "conduction_edge": {"shift_eV": -0.397, "weight_kept_percent": 99, "on_the_dopant_percent": 2.4}, "valence_edge": {"shift_eV": -0.089, "weight_kept_percent": 90, "on_the_dopant_percent": 0.2}, "free_electrons": {"with_the_dopant": {"fermi_level_above_the_conduction_edge_eV": 1.621, "fermi_level_above_the_valence_edge_eV": 5.157, "absorption_edge's_rise_eV": 1.334, "optical_mass_in_electron_masses": 0.551, "unscreened_plasma_energy_eV": 2.58}, "undoped_in_a_uniform_background": {"gap_change_eV": -0.3, "fermi_level_above_the_conduction_edge_eV": 1.69, "absorption_edge's_rise_eV": 1.411, "optical_mass_in_electron_masses": 0.548, "unscreened_plasma_energy_eV": 2.58}, "undoped_with_rigid_bands": {"fermi_level_above_the_conduction_edge_eV": 1.589, "absorption_edge's_rise_eV": 1.609, "optical_mass_in_electron_masses": 0.575, "optical_mass_by_axis": {"along a": 0.566, "along b": 0.584, "along c": 0.574}, "unscreened_plasma_energy_eV": 2.52, "states_at_the_fermi_level_per_eV_cm3": 3.3e+21}}, "band_at_the_fermi_surface": {"slope_over_the_undoped_band's": 1.04, "with_only_the_seven_nearest_put_down_to_the_array": 1.04, "with_the_array's_own_slowing": 0.93, "weight_kept_percent": 87, "on_the_dopant_percent": 3.3, "mostly_in_its_shell": "s", "on_the_replaced_atom_when_undoped_percent": 0.6}, "scattering_potential_for_electrons_eV_ang3": 88.0}, "r²SCAN, a meta-GGA": {"k_mesh": "3×3×3, through Γ", "spin": "It was run without spin.", "outcome": "Each dopant gives 2 free electrons to the host's conduction band, or 2.6×10²¹ cm⁻³.", "undoped_gap_eV": 2.658, "gap_change_eV": -0.078, "conduction_edge": {"shift_eV": -0.157, "weight_kept_percent": 99, "on_the_dopant_percent": 2.2}, "valence_edge": {"shift_eV": -0.079, "weight_kept_percent": 89, "on_the_dopant_percent": 0.2}, "free_electrons": {"with_the_dopant": {"fermi_level_above_the_conduction_edge_eV": 1.524, "fermi_level_above_the_valence_edge_eV": 4.104, "absorption_edge's_rise_eV": 1.462, "optical_mass_in_electron_masses": 0.606, "unscreened_plasma_energy_eV": 2.45}, "undoped_in_a_uniform_background": {"gap_change_eV": -0.061, "fermi_level_above_the_conduction_edge_eV": 1.576, "absorption_edge's_rise_eV": 1.531, "optical_mass_in_electron_masses": 0.599, "unscreened_plasma_energy_eV": 2.47}, "undoped_with_rigid_bands": {"fermi_level_above_the_conduction_edge_eV": 1.563, "absorption_edge's_rise_eV": 1.579, "optical_mass_in_electron_masses": 0.601, "optical_mass_by_axis": {"along a": 0.591, "along b": 0.612, "along c": 0.599}, "unscreened_plasma_energy_eV": 2.47, "states_at_the_fermi_level_per_eV_cm3": 3.4e+21}, "rigid_bands'_change_with_spin_orbit_coupling": {"fermi_level's_depth_eV": -0.001, "optical_mass_percent": 0}}, "band_at_the_fermi_surface": {"slope_over_the_undoped_band's": 0.99, "with_only_the_seven_nearest_put_down_to_the_array": 0.99, "with_the_array's_own_slowing": 0.92, "weight_kept_percent": 91, "on_the_dopant_percent": 2.8, "mostly_in_its_shell": "s", "on_the_replaced_atom_when_undoped_percent": 0.5}, "scattering_potential_for_electrons_eV_ang3": 57.0, "dopant's_own_levels": [{"shell": "d", "lies": "in the conduction band", "mean_eV": 5.85, "range_eV": [5.48, 7.13], "filled_percent": 0, "on_the_dopant_percent": 49}], "energies_looked_at_eV": [-1.2, 6.1]}, "TASK, a meta-GGA made for band gaps": {"k_mesh": "3×3×3, through Γ", "spin": "It was run without spin.", "outcome": "Each dopant gives 2 free electrons to the host's conduction band, or 2.6×10²¹ cm⁻³.", "undoped_gap_eV": 3.779, "gap_change_eV": -0.208, "conduction_edge": {"shift_eV": -0.283, "weight_kept_percent": 99, "on_the_dopant_percent": 2.3}, "valence_edge": {"shift_eV": -0.075, "weight_kept_percent": 89, "on_the_dopant_percent": 0.2}, "free_electrons": {"with_the_dopant": {"fermi_level_above_the_conduction_edge_eV": 1.451, "fermi_level_above_the_valence_edge_eV": 5.022, "absorption_edge's_rise_eV": 1.257, "optical_mass_in_electron_masses": 0.598, "unscreened_plasma_energy_eV": 2.47}, "undoped_in_a_uniform_background": {"gap_change_eV": -0.182, "fermi_level_above_the_conduction_edge_eV": 1.512, "absorption_edge's_rise_eV": 1.344, "optical_mass_in_electron_masses": 0.593, "unscreened_plasma_energy_eV": 2.48}, "undoped_with_rigid_bands": {"fermi_level_above_the_conduction_edge_eV": 1.484, "absorption_edge's_rise_eV": 1.498, "optical_mass_in_electron_masses": 0.599, "optical_mass_by_axis": {"along a": 0.585, "along b": 0.621, "along c": 0.593}, "unscreened_plasma_energy_eV": 2.47, "states_at_the_fermi_level_per_eV_cm3": 3.4e+21}}, "band_at_the_fermi_surface": {"slope_over_the_undoped_band's": 1.0, "with_only_the_seven_nearest_put_down_to_the_array": 1.0, "with_the_array's_own_slowing": 0.89, "weight_kept_percent": 87, "on_the_dopant_percent": 3.2, "mostly_in_its_shell": "s", "on_the_replaced_atom_when_undoped_percent": 0.4}, "scattering_potential_for_electrons_eV_ang3": 75.0, "dopant's_own_levels": [{"shell": "d", "lies": "in the conduction band", "mean_eV": 6.66, "range_eV": [6.08, 8.19], "filled_percent": 0, "on_the_dopant_percent": 53}], "energies_looked_at_eV": [-1.2, 7.1]}, "LAK, a meta-GGA made for gaps and bonding": {"k_mesh": "3×3×3, through Γ", "spin": "It was run without spin.", "outcome": "Each dopant gives 2 free electrons to the host's conduction band, or 2.6×10²¹ cm⁻³.", "undoped_gap_eV": 2.852, "gap_change_eV": -0.057, "conduction_edge": {"shift_eV": -0.134, "weight_kept_percent": 99, "on_the_dopant_percent": 2.3}, "valence_edge": {"shift_eV": -0.077, "weight_kept_percent": 89, "on_the_dopant_percent": 0.2}, "free_electrons": {"with_the_dopant": {"fermi_level_above_the_conduction_edge_eV": 1.509, "fermi_level_above_the_valence_edge_eV": 4.303, "absorption_edge's_rise_eV": 1.465, "optical_mass_in_electron_masses": 0.602, "unscreened_plasma_energy_eV": 2.46}, "undoped_in_a_uniform_background": {"gap_change_eV": -0.028, "fermi_level_above_the_conduction_edge_eV": 1.56, "absorption_edge's_rise_eV": 1.545, "optical_mass_in_electron_masses": 0.595, "unscreened_plasma_energy_eV": 2.48}, "undoped_with_rigid_bands": {"fermi_level_above_the_conduction_edge_eV": 1.553, "absorption_edge's_rise_eV": 1.566, "optical_mass_in_electron_masses": 0.596, "optical_mass_by_axis": {"along a": 0.587, "along b": 0.606, "along c": 0.595}, "unscreened_plasma_energy_eV": 2.47, "states_at_the_fermi_level_per_eV_cm3": 3.4e+21}}, "band_at_the_fermi_surface": {"slope_over_the_undoped_band's": 0.99, "with_only_the_seven_nearest_put_down_to_the_array": 0.99, "with_the_array's_own_slowing": 0.92, "weight_kept_percent": 91, "on_the_dopant_percent": 3.0, "mostly_in_its_shell": "s", "on_the_replaced_atom_when_undoped_percent": 0.6}, "scattering_potential_for_electrons_eV_ang3": 59.0, "dopant's_own_levels": [{"shell": "d", "lies": "in the conduction band", "mean_eV": 6.03, "range_eV": [5.68, 7.34], "filled_percent": 0, "on_the_dopant_percent": 52}], "energies_looked_at_eV": [-1.2, 6.3]}, "agreement": "The methods agree on the number of free carriers. At the undoped lattice the gap narrows in HSE06, r²SCAN, TASK and LAK. Against the rigid bands', the optical mass changes by no more than 8% in HSE06, r²SCAN, TASK and LAK."}, "run_times": ["PBEsol relaxation of a doped cell in VASP, 12 runs (32 to 64 atoms): 76 to 1,024 s each on 8 vCPUs (AMD EPYC, Intel Xeon).", "r²SCAN relaxation of a doped cell in VASP, 7 runs (32 to 64 atoms): 960 to 4,379 s each on 32 vCPUs (AMD EPYC, Intel Xeon).", "r²SCAN bands of the doped cell in VASP (64 atoms): 426 s on 32 vCPUs (AMD EPYC).", "r²SCAN bands of the undoped cell in VASP (64 atoms): 332 s on 32 vCPUs (Intel Xeon).", "r²SCAN bands of the undoped cell with carriers in a uniform background in VASP (64 atoms): 418 s on 32 vCPUs (Intel Xeon).", "TASK bands of the doped cell in VASP (64 atoms): 525 s on 32 vCPUs (AMD EPYC).", "TASK bands of the undoped cell in VASP (64 atoms): 466 s on 32 vCPUs (Intel Xeon).", "TASK bands of the undoped cell with carriers in a uniform background in VASP (64 atoms): 549 s on 32 vCPUs (Intel Xeon).", "LAK bands of the doped cell in VASP (64 atoms): 521 s on 32 vCPUs (Intel Xeon).", "LAK bands of the undoped cell in VASP (64 atoms): 356 s on 32 vCPUs (AMD EPYC).", "LAK bands of the undoped cell with carriers in a uniform background in VASP (64 atoms): 469 s on 32 vCPUs (AMD EPYC).", "HSE06 bands of the doped cell in VASP (64 atoms): 4,342 s on 32 vCPUs (AMD EPYC).", "HSE06 bands of the undoped cell in VASP (64 atoms): 3,241 s on 32 vCPUs (AMD EPYC).", "HSE06 bands of the undoped cell with carriers in a uniform background in VASP (64 atoms): 1,967 s on 32 vCPUs (AMD EPYC).", "r²SCAN stress of the doped cell in VASP (64 atoms): 1,984 s on 16 vCPUs (Intel Xeon).", "r²SCAN stress of the undoped cell in VASP (64 atoms): 757 s on 16 vCPUs (AMD EPYC)."]}